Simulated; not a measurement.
{"formula": "BaMg2Ga2N4", "space_group": "Cm", "property": "second-order optical susceptibility", "method": {"name": "r²SCAN perturbation theory to third order, for the electrons at low frequency with the ions held", "program": "The DFT code, with our own scripts for the figures over directions", "known_error": "In our tests on 17 crystals with gaps over 1.5 eV in r²SCAN, a main entry was typically 15% from the one measured with infrared light and at worst 3 times it, in NaNO₂, and small entries were far rougher."}, "notes": ["The response has local fields but no excitons, and keeps r²SCAN's own gap, which is about 2.5 eV on its k-mesh, though a mesh can miss the band edges.", "d is half of χ⁽²⁾, in Voigt's notation with x along a, y along b and z normal to both. Symmetry, and Kleinman's at low frequency, gives the entries that aren't listed, and all change sign in the inverted crystal.", "A powder's d is Kurtz and Perry's root mean square over orientations, which ignores phase matching. The largest d is a size, without its sign.", "The remaining notes are on the crystal's structure and ground state.", "The gap in r²SCAN is typically 20 to 30% too narrow, by our tests."], "values": {"powder_d_pm_per_V": 7.85, "largest_d_with_pump_and_harmonic_polarised_alike_pm_per_V": 15.1, "light_polarised_for_that_d": "at θ = 38° from z and φ = 180° from x", "d_pm_per_V": {"d12": -8.39, "d13": 7.6, "d11": 6.09, "d33": -5.94, "d31": -2.27, "d32": 1.75}, "refractive_indices_for_light_polarised": {"at θ = 2° from z and φ = 180° from x": 2.383, "along b": 2.406, "at θ = 88° from z and φ = 0° from x": 2.432}, "miller_ratio_pm_per_V": 0.071}, "structure": {"cell": {"a": 11.835, "b": 3.412, "c": 8.397, "beta": 134.81}, "sites": [["Ba", "2a", 0, 0, 0], ["Mg", "2a", 0.1766, 0, 0.5504], ["Mg", "2a", 0.636, 0, 0.8142], ["Ga", "2a", 0.3692, 0, 0.1799], ["Ga", "2a", 0.813, 0, 0.4547], ["N", "2a", 0.2498, 0, 0.8574], ["N", "2a", 0.3962, 0, 0.6272], ["N", "2a", 0.5958, 0, 0.3595], ["N", "2a", 0.7859, 0, 0.1969]], "relaxed_in": "r²SCAN", "starting_structure": "a calculated one, made by putting other elements into a structure from the Materials Project or the Crystallography Open Database and relaxing it with the learned potential PET-OMat"}, "ground_state": {"method": "r²SCAN", "program": "dft", "energy_above_hull_meV_per_atom": 0, "magnetic_order": "none"}, "notes_on_the_results": {"notes": ["Miller's ratio is the powder's d over the cube of the mean linear susceptibility. The run bounds its own numerical error at 0.01 pm/V in an entry of d."]}, "run_times": {"this_property": ["r²SCAN DFPT Raman tensors and χ⁽²⁾ with their ground state (9 atoms, 147 k-points, 324-point k-mesh for the density and further k-points of its own for the field's response): 2.0 min on 16 vCPUs (AMD EPYC)."]}}